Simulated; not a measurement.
{"material": "amorphous Zn₆₁In₃₉ oxide", "family": "amorphous oxide semiconductors", "design": {"base": "In", "second": "Zn", "second_percent": 61, "third": null, "third_percent": 0, "fourth": null, "fourth_percent": 0}, "nominal_atomic_percent": {"In": 17.77, "O": 54.44, "Zn": 27.79}, "method": "The learned potential PET-MAD-S 1.6 cooled 6 melts of about 101 atoms (starting temperature 2900 to 3200 K) at 64 to 210 K/ps, with its pressure corrected to DFT's, to 45% of their starting temperature, and then to 300 K in a few ps. r²SCAN+rVV10 then relaxed each glass's atoms and volume at 0 K. Springs kept the hot anions from pairing. So fast a quench leaves more disorder than a real glass has, and the composition may really crystallise or unmix. VASP then calculated the cells in r²SCAN+rVV10 at one k-point, without spin. A cell counts as relaxed if no force is over 0.15 eV/Å. A learned potential proposes how the ions follow a strain or a field, and directions in which it slides are pinned. That can leave one cell's modulus a fifth too high. The moduli are Voigt's averages, an upper bound. Neighbours are counted within 1.32 times the cation's usual distance to its three nearest anions, and their means are over the cations. The mean bond length averages each kind of bond's median. The formation energy is from the elements' crystals and molecules, whose runs had their own cutoff and k-meshes, with no correction. The electrons' responses are plain r²SCAN's. ε∞ is from our DFT code, by perturbation theory on a 3×3×3 mesh, with the cells as VASP had relaxed them. The ions' part of κ is VASP's, with Born charges from a finite field at one k-point. The spectrum is VASP's, of independent electrons on a 3×3×3 mesh, with the empty bands raised by HSE06's shift. Tauc's line is fitted where α is 30,000 to 200,000 per cm, and no gap is given where it ends well below the cells' lowest transitions. The index is at 633 nm, from our DFT code's ε∞, with that spectrum's dispersion.", "check_against_measurements": {"summary": "Against measurements on dense films and bulk glasses of oxides and oxynitrides, this method's mean error, and its root-mean-square error in a change, were: density 1% low and 5% (45 cases); Young's modulus 18% low and 21% (29 cases); index 1% high and 3% (34 cases); dielectric constant κ 3% low and 37% (76 cases); Tauc gap 13% low and 23% (31 cases, and 1 with no value). Over amorphous materials of all sorts, they were 1% high and 2% for 50 bond lengths, and 1% high and 13% for 53 coordination numbers. No formation energy or thermal conductivity was compared. Those cases had ε∞ from VASP's finite field at one k-point, so the index and κ with our DFT code's ε∞ haven't been compared with measurements.", "properties": {"density": {"bar": "met", "least_change_taken_as_resolved": "12%"}, "Young's modulus": {"bar": "missed, with an error in a change of 21% (23% among films), against a bar of 11% and 64% for predicting no change", "least_change_taken_as_resolved": "26%"}, "refractive index": {"bar": "missed, with an error in a change of 4.1% among films, against a bar of 3.5% and 19% for predicting no change", "least_change_taken_as_resolved": "7%"}, "dielectric constant κ": {"bar": "missed, with an error in a change of 37% (45% among films), against a bar of 15% and 90% for predicting no change", "least_change_taken_as_resolved": "57%"}, "mean bond length": {"bar": "missed, with an error in a change of 2.7% among films, against a bar of 2% and 22% for predicting no change", "least_change_taken_as_resolved": "4%"}, "mean coordination number": {"bar": "missed, with an error in a change of 13% (15% among films), against a bar of 10% and 69% for predicting no change", "least_change_taken_as_resolved": "17%"}}}, "density_g_per_cm3": {"mean": 6.273, "standard_error": 0.043, "cells": 6}, "youngs_modulus_gpa": {"mean": 100.833, "standard_error": 2.092, "cells": 6}, "refractive_index": {"mean": 2.254, "standard_error": 0.012, "cells": 4}, "static_dielectric_constant": {"mean": 14.842, "standard_error": 0.267, "cells": 4}, "mean_coordination": {"mean": 4.768, "standard_error": 0.013, "cells": 6}, "mean_bond_length_angstrom": {"mean": 2.07, "standard_error": 0.003, "cells": 6}, "formation_energy_ev_per_atom": {"mean": -1.635, "standard_error": 0.006, "cells": 6}, "reuss_lower_bound_on_youngs_modulus_gpa": 91.877, "neighbours": {"In": {"O": {"number": 5.509, "median_distance_angstrom": 2.161}}, "O": {"In": {"number": 1.803, "median_distance_angstrom": 2.161}, "Zn": {"number": 2.185, "median_distance_angstrom": 1.995}}, "Zn": {"O": {"number": 4.292, "median_distance_angstrom": 1.995}}}, "notes_on_the_results": {"remarks": ["2 of the 6 melts showed Bragg peaks at first, and ended amorphous only when cooled again, faster.", "HSE06's highest filled and lowest empty levels at Γ, which may be a defect's, lie 2.03, 1.87, 2.06, 1.95 eV apart in the cells. It puts the six levels on each side of the gap 1.18 eV further apart, on average, than r²SCAN does.", "No Tauc gap is given, since the fitted line ends below the cells' lowest transitions.", "The cells' own indices are 2.226, 2.285, 2.249, 2.256, and those cells' mean density is 6.251 g/cm³.", "These cells' mean spectrum absorbs at the index's wavelength (α is about 4,000 cm⁻¹), so that figure is the real part."]}, "run_times": ["r²SCAN response to a field in our DFT code, 4 runs (101 atoms): 30 to 37 s each on one H100."]}